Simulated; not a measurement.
{"formula": "Sr3PdSn3Ge2", "space_group": "P-62m", "property": "Bader charges", "method": {"name": "r²SCAN, with Bader's analysis of the density", "program": "our DFT code", "known_error": "In our tests on over 100 crystals, our DFT code's and VASP's mean charges of an element differed by 0.01 e in the median, and by about 0.3 e at most, in perchlorates, where our DFT code's match a calculation with all the electrons."}, "notes": ["A Bader charge is not an oxidation state: in a salt it's usually smaller, and in an alloy it also counts how the atoms share the space.", "Our own script averages the atoms' charges, and gives any maximum of the density on a bond between two like atoms of a non-metal or metalloid to those atoms.", "Electrons between the atoms, as in an electride, count as an atom's unless the density has a maximum there.", "The values leave out spin–orbit coupling."], "values": {"mean_charges_e": {"Sr": 1.35, "Pd": -0.84, "Sn": -0.27, "Ge": -1.2}, "mean_basin_volumes_Å3": {"Sr": 19.5, "Pd": 23.9, "Sn": 29.7, "Ge": 32.0}}, "structure": {"cell": {"a": 7.7, "c": 4.589}, "sites": [["Sr", "3f", 0.4107, 0, 0], ["Pd", "1a", 0, 0, 0], ["Sn", "3g", 0.7617, 0, 0.5], ["Ge", "2d", "1/3", "2/3", 0.5]], "relaxed_in": "r²SCAN", "starting_structure": "a calculated one from the Alexandria database"}, "ground_state": {"method": "r²SCAN", "program": "our DFT code", "energy_above_hull_meV_per_atom": 62, "magnetic_order": "none"}, "run_times": {"this_property": ["Our DFT code, r²SCAN single point with Bader charges (9 atoms, 539 k-points): 38 s on 4 vCPUs (AMD EPYC)."]}}